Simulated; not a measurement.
{"formula": "CaNi5In7", "space_group": "Imm2", "property": "plasma frequency and Fermi velocity", "method": {"name": "r²SCAN", "program": "The DFT code and BoltzTraP2 26.3.1", "known_error": "In our tests on 28 metals, its plasma frequencies missed the measured ones by 13% in the median and were mostly too high, most of all in the magnets Fe and FeSn, at 1.7 and 2.6 times the measured."}, "notes": ["BoltzTraP2 interpolated the bands from 2699 irreducible k-points. The sums over the Fermi surface are at 300 K, without spin–orbit coupling. The plasma frequency is Drude's, unscreened. All electrons are taken to have one mean free path λ, which isn't calculated. Correlations that make electrons heavier are left out."], "structure": {"cell": {"a": 5.411, "b": 9.236, "c": 9.162}, "sites": [["Ca", "2a", 0, 0, 0], ["Ni", "2b", 0, 0.5, 0.2645], ["Ni", "8e", 0.2413, 0.2532, 0.751], ["In", "2a", 0, 0, 0.3446], ["In", "2a", 0, 0, 0.6744], ["In", "2b", 0, 0.5, 0.7324], ["In", "4d", 0, 0.3048, 0.4831], ["In", "4d", 0, 0.3367, 0.0223]], "relaxed_in": "r²SCAN", "starting_structure": "a calculated one from the Alexandria database"}, "values": {"plasma_frequency_eV": 3.31, "rms_fermi_velocity_1e5_m_per_s": 3.54, "resistivity_times_mean_free_path_1e-16_ohm_m2": 17.9, "lowest_plasma_frequency_eV": 2.95, "highest_plasma_frequency_eV": 3.66, "resistivity_times_mean_free_path_along_best_axis_1e-16_ohm_m2": 16.4, "resistivity_times_mean_free_path_along_worst_axis_1e-16_ohm_m2": 20.9}, "ground_state": {"method": "r²SCAN", "program": "dft", "energy_above_hull_meV_per_atom": 109, "magnetic_order": "none"}, "notes_on_the_results": {"notes": ["The plasma frequency is 3.66 eV along c, 3.27 along a and 2.95 along b, with a root mean square of 3.31. On their own k-mesh, these sums have 0.59 states per eV and atom at the Fermi level.", "The resistivity times λ is 16.4 × 10⁻¹⁶ Ω m² along c, 17.0 along a and 20.9 along b, with a harmonic mean of 17.9."]}, "run_times": {"this_property": ["r²SCAN single point with band energies, 11 runs (13 atoms, 180 k-points): from 13 s (bands at 163 k-points) to 90 s (bands at 320 k-points) on 16 vCPUs, summing to 9.7 min.", "BoltzTraP2, band interpolation and Boltzmann transport, 5 runs (13 atoms, 7 bands): from 3 s (59 irreducible k-points) to 39 s (2,699 irreducible k-points) on 4 vCPUs (Intel Xeon), summing to 57 s.", "Together these used 2.6 vCPU-hours."]}}